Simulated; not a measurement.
{"formula": "Lu(SeO3)F", "space_group": "P2_1/m", "property": "effective masses", "method": {"name": "r²SCAN without spin–orbit coupling or phonons, as the bare bands' conductivity masses, averaged over each edge's carriers at 300 K", "program": "The DFT code and BoltzTraP2 26.3.1", "known_error": "In our tests against HSE06 with spin–orbit coupling, r²SCAN's mean masses were 8% off for the electrons of 12 semiconductors and 13% off for the holes of nine, which were mostly too light."}, "notes": ["A carrier's mass is the harmonic mean over directions.", "The distance to the next band is the least at one k-point, among the states within 0.1 eV of the edge.", "r²SCAN puts lutetium's filled 4f level too high, so it may form the valence top here or mix into it, where a real crystal's doesn't.", "Coordinates of k are in the reciprocal axes of the conventional cell.", "The remaining notes are on the crystal's structure and ground state.", "The gap in r²SCAN is typically 20 to 30% too narrow, by our tests."], "caution": "Some of these results are doubtful; see the notes after them.", "values": {"electron_mass_mₑ": 1.7, "electron_masses_by_direction_mₑ": {"along b": 1.3, "at 26° from [101]": 1.3, "at 3° from [10−1]": 3.9}, "electron_density_of_states_mass_mₑ": 1.9, "effective_density_of_conduction_states_at_300_K_per_cm3": 6.5e+19, "conduction_bottom_at": "zone-boundary point k = (0.5, 0, −0.5)", "distance_to_the_next_conduction_band_eV": 1.23, "hole_mass_mₑ": 2.3, "hole_masses_by_direction_mₑ": {"along a": 1.0, "normal to the ab plane": 4.2, "along b": 16}, "hole_density_of_states_mass_mₑ": 5.3, "effective_density_of_valence_states_at_300_K_per_cm3": 3e+20, "valence_top_at": "near k = (0.5, 0.25, 0)", "distance_to_the_next_valence_band_eV": 0.0}, "structure": {"cell": {"a": 4.304, "b": 6.89, "c": 6.485, "beta": 95.08}, "sites": [["Lu", "2e", 0.0382, 0.25, 0.129], ["Se", "2e", 0.8181, 0.25, 0.6472], ["O", "2e", 0.0809, 0.25, 0.4732], ["O", "4f", 0.0499, 0.5725, 0.1796], ["F", "2e", 0.5372, 0.25, 0.1368]], "relaxed_in": "r²SCAN", "starting_structure": "a calculated one from the Materials Project"}, "ground_state": {"method": "r²SCAN", "program": "dft", "energy_above_hull_meV_per_atom": 2, "magnetic_order": "none"}, "notes_on_the_results": {"notes": ["HSE06 puts the valence top at zone-boundary point k = (0.5, 0, 0), so the holes' masses may differ from these."]}, "run_times": {"this_property": ["r²SCAN single point with band energies, 5 runs (12 atoms, 48 k-points): from 8 s (bands at 90 k-points) to 16 s (bands at 320 k-points) on 16 vCPUs (AMD EPYC), summing to 56 s.", "BoltzTraP2, band interpolation and Boltzmann transport (12 atoms, 4 bands, 586 irreducible k-points): 6 s on 4 vCPUs (AMD EPYC).", "Together these used 15 vCPU-minutes."]}}